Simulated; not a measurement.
{"formula": "La8Ir2In", "space_group": "C2/m", "property": "orbital make-up of the electronic states", "method": {"name": "r²SCAN, with Löwdin's projections of the states", "program": "our DFT code", "known_error": "In our tests on 61 crystals, our DFT code and VASP agreed within 0.05 eV on a centre and 1 point on a share nine times in ten, but another choice of orbitals often changes a share by 10 to 60% of itself, and typically moves a centre by 0.1 eV, or by 0.3 for an early metal's d and 0.7 for a metal's p."}, "notes": ["Our DFT code projects the states on free atoms' orbitals, made orthogonal by Löwdin's method, and our own script averages over energy, so counts and shares are approximate.", "The values leave out spin–orbit coupling."], "caution": "The crystal's structure or ground state is in some doubt; see the notes after the results.", "structure": {"cell": {"a": 8.961, "b": 14.241, "c": 5.702, "beta": 102.96}, "sites": [["La", "4g", 0, 0.253, 0], ["La", "4i", 0.4021, 0, 0.2071], ["La", "8j", 0.2023, 0.1246, 0.5487], ["Ir", "4h", 0, 0.292, 0.5], ["In", "2a", 0, 0, 0]], "relaxed_in": "r²SCAN", "starting_structure": "a calculated one from the Alexandria database"}, "values": {"filled_shells": null, "shares_at_the_fermi_level_percent": null}, "ground_state": {"method": "r²SCAN", "program": "our DFT code", "energy_above_hull_meV_per_atom": 89, "magnetic_order": "antiferromagnetic", "kind_of_order_is_decided_in_this_method": false}, "notes_on_the_results": {"notes": ["A run for this analysis departs from the ground state's: a moment differs by 0.16 μB. So one of the two isn't converged, or they are in different states. For that reason its figures, which follow, don't count as the crystal's values. Filled states per atom, of the shells that this analysis covers, with their centre, and in brackets their mean energies around the 10% and the 90% mark: La 5d, 2.2 electrons at −1.47 eV (−3.62 to −0.19); La 4f, 0.2 electrons at −1.49 eV (−3.15 to −0.14); Ir 5d, 7.9 electrons at −2.82 eV (−3.25 to −2.08); In 5s, 1.3 electrons at −5.21 eV (−5.35 to −4.18); In 5p, 2.3 electrons at −1.20 eV (−1.87 to −0.35). Energies are from the Fermi level, and states are counted down to −12 eV, or −17 for La 5d, In 5s and In 5p. A shell may have gaps between its marks, and a little weight in a distant band can pull either one far out. The d shell of La is wide enough to take in part of its neighbours' states, so its count can be too high. The f shell of La is empty in the free atom, so what is counted in it is mixed in from other states, and depends much on the projection.", "A run for this analysis departs from the ground state's: a moment differs by 0.16 μB. So one of the two isn't converged, or they are in different states. For that reason its figures, which follow, don't count as the crystal's values. States at the Fermi level, per eV and per atom of each element: La 5d 0.959, La 4f 0.097, Ir 5d 0.253, In 5s 0.043 and In 5p 0.529. So the states there are 71% La 5d, 7% La 4f, 5% Ir 5d, 5% In 5p and 11% in other orbitals. The d shell of La is wide enough to take in part of its neighbours' states, so its share can be too high. The f shell of La is empty in the free atom, so its share depends much on the projection. All the states, of both spins, per eV and atom: 0.978 at the Fermi level. Below it they average 1.129 over 0.3 eV and 0.971 over 1.5 eV, and above it 1.134 and 1.334. Within 1.5 eV of the Fermi level, and averaged over about 0.1 eV, that density is highest (1.84) at the upper end of that range. It is lowest (0.74) at −1.15 eV.", "The remaining notes are on the crystal's structure and ground state.", "The magnetic order is undecided, since the lowest states are too close to rank with confidence. DFT often gives a metal weak moments that the real one lacks, so this one's may not be real."]}, "run_times": {"this_property": ["Our DFT code, r²SCAN single point with density of states, 2 runs (22 atoms, 105 k-points, 480-point k-mesh for the density of states, spin-polarised): 9.9 to 20 min each on 16 vCPUs.", "Our DFT code, r²SCAN single point with density of states, 2 runs (22 atoms, 280 k-points, 480-point k-mesh for the density of states, spin-polarised): 31 to 32 min each on 32 vCPUs (Intel Xeon).", "Together these used 41 vCPU-hours."]}}